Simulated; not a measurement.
{"formula": "HgInSeBr", "space_group": "P3m1", "property": "refractive index and optical absorption", "method": {"name": "r²SCAN+rVV10 by independent particles, moved to HSE06's gap, without excitons, local fields, phonons or spin–orbit coupling", "program": "dft", "known_error": "In our tests on 54 crystals with direct gaps over 1.2 eV, it missed the refractive index measured below the gap by 3% on average, while Abbe numbers were about a quarter too high, and absorption near the edge was often only half the measured."}, "notes": ["Local fields would lower the index and the absorption most for light polarised perpendicular to its layers. In our tests on four layered semiconductors, that index less the one within the layers was 0.2 to 0.6 too high, so a large birefringence may be half the real one, and a small one many times too small or of the wrong sign. If p, d or f levels of Hg form a band edge, spin–orbit coupling mixes them, which can shrink the spread between polarisations.", "The onsets share the error of HSE06's gap. In our tests on 150 semiconductors to which it gave 1 to 4 eV, HSE06 missed the measured gap by 0.3 eV on average, and was up to about 1 eV too narrow in ionic ones.", "The remaining notes are on the crystal's structure and ground state.", "The gap in r²SCAN+rVV10 is typically 20 to 30% too narrow, by our tests."], "caution": "Some of these results are doubtful; see the notes after them.", "structure": {"cell": {"a": 4.011, "c": 8.602}, "sites": [["Hg", "1a", 0, 0, 0], ["In", "1a", 0, 0, 0.3082], ["Se", "1b", "1/3", "2/3", 0.4532], ["Br", "1c", "2/3", "1/3", 0.8078]], "relaxed_in": "r²SCAN+rVV10", "starting_structure": "a calculated one from the Alexandria database"}, "values": {"refractive_index_at_long_wavelengths": 2.55, "electronic_permittivity": 6.52, "refractive_index_at_589_nm": 2.83, "refractive_index_at_589_nm_by_polarisation": {"across c": 2.68, "along c": 3.13}, "birefringence_at_long_wavelengths": 0.257, "birefringence_at_589_nm": 0.452, "abbe_number": null, "onset_of_direct_absorption_at_1_per_μm_eV": 1.85, "onset_above_band_gap_eV": 0.08, "onset_of_direct_absorption_at_10_per_μm_eV": 3.09, "direct_absorption_at_589_nm_per_μm": 2.1, "efficiency_of_an_ideal_solar_cell_0.5_μm_thick_by_direct_absorption_percent": 23.6}, "ground_state": {"method": "r²SCAN+rVV10", "program": "dft", "energy_above_hull_meV_per_atom": 61, "magnetic_order": "none"}, "notes_on_the_results": {"notes": ["Every transition is moved up by 0.42 eV, which makes the least direct gap 1.78 eV, as in HSE06. That is also its band gap, to within 0.02 eV.", "The transition across r²SCAN+rVV10's least direct gap, at A, is allowed: its Kane energy 2|p|²/m is 3.00 eV, as a mean over polarisations (0.00 across c and 9.0 along c).", "Some polarisation reaches 1 per μm at 1.79 eV, and at 2.54 eV all of them do, a spread of 0.75 eV. By axis, it is first reached at 2.54 eV across c and 1.79 eV along c.", "Up to 9 eV, the mean ε₂, smoothed by 0.1 eV, has peaks of 8.5 at 4.2 eV, 10 at 5.1 eV and 7.7 at 6.8 eV.", "Light of 589 nm lies above the direct gap, so the index there is the real part of a complex one, which we haven't tested and which can change fast with the wavelength. The mean index rises by 0.1832 from 656 to 486 nm, for an Abbe number of 10.0, which doesn't count, since the crystal absorbs at or near those wavelengths.", "Sunlight (AM1.5G) offers 20.4 mA/cm² above the band gap of 1.77 eV, of which a film 500 nm thick on a mirror, with no reflection at its front, absorbs 17.4. With only the radiative loss of a perfect absorber with that gap, a film's efficiency would be 23.6%.", "Spin–orbit coupling, which is left out, narrows the band gap by 0.06 eV, but hardly changes the least direct one."]}, "run_times": {"this_property": ["HSE06 single point with band energies (4 atoms, 196 k-points, bands at 1 k-point): 13 s on 16 vCPUs (Intel Xeon).", "r²SCAN+rVV10 single point with independent-particle optics (4 atoms, 196 k-points, 50 bands, k·p interpolation between the k-points): 20 s on 4 vCPUs (Intel Xeon).", "r²SCAN+rVV10 single point with independent-particle optics (4 atoms, 196 k-points, 1 k-point for the optics, 8 empty bands): 15 s on 4 vCPUs (Intel Xeon).", "Together these used 5.8 vCPU-minutes."]}}